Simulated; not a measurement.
{"formula": "PbB4O7", "space_group": "Pmn2_1", "property": "phonon spectrum", "method": {"name": "harmonic phonons by finite displacements in r²SCAN", "program": "The DFT code for the forces and phonopy 4.13 for the interpolation, with our own scripts for the force constants and sums", "known_error": "In our tests of r²SCAN on insulators without moments, the highest optical frequency at Γ, without any longitudinal shift, was typically 1.3% from the measured one (91 crystals) and the entropy at 298 K 1.2% (62), with nine in ten within about 6 and 4%, but one soft polar mode was 30% too low."}, "notes": ["The force constants are from frozen waves at 8 distinct wavevectors, on a superlattice that is at least 8 Å across.", "The LO–TO splitting is from Born charges and ε∞ found by perturbation theory with r²SCAN.", "The optical frequencies at Γ are without the shift of the longitudinal modes.", "On a superlattice under 10 Å across the displacements may be off by 5% or more, since it has few of the long waves on which they rest.", "The sums over the modes are given whether or not the crystal survives to each temperature, and leave out anharmonicity and thermal expansion.", "An instability between the calculated wavevectors could be missed, as could a weak one to a uniform strain.", "The Debye temperature is that of a Debye spectrum with the same mean frequency, and can lie far from the usual one, which rests on the sound waves.", "The dispersion's lines are in the reciprocal axes of the conventional cell, and run from Γ up to the wave that doubles the primitive cell. A point with * is interpolated, which is least sure for the lowest branches, and can make a real mode imaginary. At ζ = 0 the longitudinal modes have their shift for that direction. On a superlattice under 10 Å across, a low mode with * can be off by half or more, as one was in our test of HfVGe.", "Wavevectors q are in the reciprocal axes of the conventional cell.", "The vibrations are calculated without spin–orbit coupling, which can shift them with such heavy atoms.", "The remaining notes are on the crystal's structure and ground state.", "The gap in r²SCAN is typically 20 to 30% too narrow, by our tests.", "With spin–orbit coupling a gap in r²SCAN is usually too narrow, so it needn't be nearer the real one than the gap without."], "values": {"has_imaginary_modes": false, "highest_frequency_cm-1": 1333, "optical_frequencies_at_gamma_cm-1": [49, 64, 79, 104, 106, 122, 164, 176, 245, 247, 262, 273, 281, 292, 293, 325, 351, 412, 423, 432, 433, 486, 487, 504, 507, 525, 544, 564, 603, 606, 611, 622, 622, 626, 627, 649, 695, 704, 708, 719, 735, 773, 784, 786, 795, 800, 806, 871, 876, 880, 914, 928, 937, 950, 964, 989, 1004, 1007, 1013, 1032, 1044, 1075, 1075, 1083, 1090, 1130, 1146, 1189, 1332], "highest_longitudinal_frequency_at_gamma_cm-1": 1333, "frequencies_at_zone_boundary_cm-1": {"q = (1/2, 0, 0)": [44, 44, 56, 56, 88, 88, 115, 115, 137, 137, 200, 200, 241, 241, 280, 280, 308, 308, 345, 345, 409, 409, 426, 426, 502, 502, 514, 514, 540, 540, 561, 561, 605, 605, 619, 619, 630, 630, 692, 692, 709, 709, 723, 723, 783, 783, 793, 793, 803, 803, 876, 876, 909, 909, 927, 927, 963, 963, 1005, 1005, 1021, 1021, 1056, 1056, 1078, 1078, 1088, 1088, 1139, 1139, 1329, 1329], "q = (0, 0, 1/2)": [52, 52, 75, 75, 95, 95, 193, 193, 223, 223, 229, 229, 274, 274, 281, 281, 301, 301, 383, 383, 421, 421, 438, 438, 475, 475, 495, 495, 529, 529, 537, 537, 604, 604, 623, 623, 660, 660, 665, 665, 692, 692, 692, 692, 740, 740, 746, 746, 810, 810, 823, 823, 925, 925, 956, 956, 993, 993, 1016, 1016, 1024, 1024, 1050, 1050, 1125, 1125, 1173, 1173, 1185, 1185, 1203, 1203], "q = (1/2, 0, 1/2)": [52, 52, 74, 74, 96, 96, 191, 191, 228, 228, 234, 234, 260, 260, 287, 287, 302, 302, 392, 392, 414, 414, 433, 433, 468, 468, 505, 505, 526, 526, 541, 541, 609, 609, 619, 619, 650, 650, 668, 668, 691, 691, 698, 698, 738, 738, 750, 750, 802, 802, 831, 831, 915, 915, 970, 970, 982, 982, 1016, 1016, 1030, 1030, 1045, 1045, 1128, 1128, 1172, 1172, 1187, 1187, 1201, 1201], "q = (1/2, 1/2, 1/2)": [64, 64, 74, 74, 82, 82, 197, 197, 223, 223, 284, 284, 321, 321, 340, 340, 351, 351, 385, 385, 408, 408, 450, 450, 477, 477, 497, 497, 541, 541, 558, 558, 568, 568, 591, 591, 600, 600, 639, 639, 658, 658, 705, 705, 738, 738, 789, 789, 800, 800, 859, 859, 872, 872, 894, 894, 974, 974, 1041, 1041, 1087, 1087, 1096, 1096, 1122, 1122, 1134, 1134, 1198, 1198, 1209, 1209], "q = (0, 1/2, 1/2)": [64, 64, 75, 75, 82, 82, 187, 187, 228, 228, 293, 293, 319, 319, 323, 323, 371, 371, 380, 380, 420, 420, 446, 446, 471, 471, 493, 493, 537, 537, 561, 561, 577, 577, 580, 580, 612, 612, 623, 623, 675, 675, 695, 695, 745, 745, 776, 776, 814, 814, 853, 853, 874, 874, 892, 892, 975, 975, 1042, 1042, 1090, 1090, 1091, 1091, 1126, 1126, 1131, 1131, 1202, 1202, 1205, 1205], "q = (0, 1/2, 0)": [64, 66, 72, 82, 86, 91, 181, 192, 195, 219, 227, 238, 244, 279, 307, 309, 337, 346, 383, 399, 402, 410, 424, 425, 440, 442, 445, 519, 532, 533, 560, 565, 595, 596, 616, 623, 649, 658, 661, 679, 690, 694, 714, 729, 731, 752, 774, 787, 792, 808, 874, 876, 884, 900, 929, 961, 966, 986, 993, 1016, 1023, 1032, 1042, 1073, 1093, 1094, 1152, 1167, 1180, 1181, 1189, 1218], "q = (1/2, 1/2, 0)": [65, 65, 76, 76, 89, 89, 185, 185, 193, 193, 240, 240, 274, 274, 297, 297, 369, 369, 380, 380, 403, 403, 413, 413, 427, 427, 504, 504, 525, 525, 580, 580, 582, 582, 620, 620, 654, 654, 665, 665, 702, 702, 717, 717, 748, 748, 768, 768, 803, 803, 875, 875, 896, 896, 944, 944, 980, 980, 990, 990, 1028, 1028, 1074, 1074, 1085, 1085, 1161, 1161, 1178, 1178, 1207, 1207]}, "dispersion_cm-1": {"(ζ, 0, 0)": {"ζ = 0": [0, 0, 0, 49, 64, 79, 104, 106, 164, 166, 176, 245, 247, 262, 273, 281, 292, 293, 325, 351, 412, 423, 432, 434, 486, 487, 504, 507, 525, 544, 564, 604, 606, 611, 622, 626, 627, 631, 663, 695, 704, 708, 719, 735, 782, 784, 789, 795, 800, 806, 871, 880, 898, 915, 928, 937, 950, 974, 1004, 1007, 1013, 1032, 1044, 1062, 1075, 1083, 1086, 1090, 1130, 1146, 1325, 1332], "ζ = 1/4*": [32, 34, 46, 55, 63, 88, 103, 111, 151, 162, 173, 241, 243, 244, 277, 278, 300, 300, 336, 349, 410, 418, 429, 429, 495, 499, 505, 506, 535, 541, 558, 594, 605, 606, 613, 624, 628, 634, 676, 701, 701, 710, 719, 731, 782, 783, 790, 795, 801, 805, 872, 879, 901, 918, 920, 935, 954, 971, 1004, 1007, 1015, 1028, 1048, 1061, 1076, 1083, 1085, 1090, 1133, 1144, 1326, 1331], "ζ = 1/2": [44, 44, 56, 56, 88, 88, 115, 115, 137, 137, 200, 200, 241, 241, 280, 280, 308, 308, 345, 345, 409, 409, 426, 426, 502, 502, 514, 514, 540, 540, 561, 561, 605, 605, 619, 619, 630, 630, 692, 692, 709, 709, 723, 723, 783, 783, 793, 793, 803, 803, 876, 876, 909, 909, 927, 927, 963, 963, 1005, 1005, 1021, 1021, 1056, 1056, 1078, 1078, 1088, 1088, 1139, 1139, 1329, 1329]}, "(0, ζ, 0)": {"ζ = 0": [0, 0, 0, 49, 65, 104, 106, 122, 139, 164, 176, 247, 248, 262, 273, 281, 293, 294, 325, 351, 412, 423, 432, 433, 486, 487, 504, 509, 525, 548, 564, 603, 606, 616, 622, 622, 626, 627, 649, 695, 708, 719, 719, 735, 773, 786, 795, 800, 806, 839, 871, 876, 902, 914, 928, 949, 964, 977, 989, 1004, 1007, 1013, 1044, 1054, 1075, 1083, 1090, 1130, 1146, 1188, 1189, 1333], "ζ = 1/4*": [56, 64, 66, 68, 87, 92, 135, 151, 202, 215, 224, 226, 247, 256, 265, 280, 285, 332, 361, 385, 397, 412, 427, 450, 466, 477, 482, 499, 527, 537, 558, 578, 583, 602, 628, 629, 635, 649, 671, 677, 702, 723, 728, 743, 753, 769, 777, 784, 797, 806, 869, 870, 896, 900, 935, 956, 966, 982, 988, 1013, 1014, 1042, 1047, 1058, 1076, 1100, 1117, 1134, 1162, 1184, 1204, 1270], "ζ = 1/2": [64, 66, 72, 82, 86, 91, 181, 192, 195, 219, 227, 238, 244, 279, 307, 309, 337, 346, 383, 399, 402, 410, 424, 425, 440, 442, 445, 519, 532, 533, 560, 565, 595, 596, 616, 623, 649, 658, 661, 679, 690, 694, 714, 729, 731, 752, 774, 787, 792, 808, 874, 876, 884, 900, 929, 961, 966, 986, 993, 1016, 1023, 1032, 1042, 1073, 1093, 1094, 1152, 1167, 1180, 1181, 1189, 1218]}, "(0, 0, ζ)": {"ζ = 0": [0, 0, 0, 50, 64, 79, 106, 122, 147, 164, 176, 245, 249, 262, 273, 281, 292, 293, 325, 354, 412, 423, 432, 433, 486, 487, 504, 507, 525, 544, 564, 603, 606, 611, 622, 622, 627, 638, 649, 695, 704, 708, 735, 773, 784, 786, 795, 795, 800, 840, 874, 876, 880, 914, 928, 937, 950, 964, 989, 1007, 1012, 1032, 1044, 1071, 1075, 1075, 1083, 1100, 1130, 1189, 1225, 1332], "ζ = 1/4*": [49, 50, 66, 76, 91, 92, 140, 149, 206, 223, 225, 228, 257, 260, 264, 276, 277, 329, 356, 360, 387, 414, 434, 439, 471, 474, 492, 503, 528, 559, 565, 573, 606, 613, 622, 624, 628, 644, 668, 689, 691, 694, 728, 739, 746, 748, 783, 787, 795, 821, 833, 837, 901, 928, 937, 948, 970, 1002, 1007, 1017, 1018, 1030, 1031, 1065, 1099, 1099, 1123, 1129, 1163, 1189, 1217, 1273], "ζ = 1/2": [52, 52, 75, 75, 95, 95, 193, 193, 223, 223, 229, 229, 274, 274, 281, 281, 301, 301, 383, 383, 421, 421, 438, 438, 475, 475, 495, 495, 529, 529, 537, 537, 604, 604, 623, 623, 660, 660, 665, 665, 692, 692, 692, 692, 740, 740, 746, 746, 810, 810, 823, 823, 925, 925, 956, 956, 993, 993, 1016, 1016, 1024, 1024, 1050, 1050, 1125, 1125, 1173, 1173, 1185, 1185, 1203, 1203]}}, "density_of_states": {"bin_width_cm-1": 100, "percent_of_modes": [8, 4, 9, 8, 9, 9, 11, 10, 7, 6, 9, 7, 2, 0]}, "mean_frequency_cm-1": 630, "mean_frequency_by_element_cm-1": {"Pb": 77, "B": 832, "O": 594}, "debye_temperature_of_the_mean_frequency_K": 1209, "widest_gap_cm-1": 0, "zero_point_energy_meV_per_atom": 117.2, "vibrational_free_energy_meV_per_atom": {"50 K": 117, "100 K": 116, "200 K": 111, "298 K": 102, "600 K": 48, "1000 K": -72}, "vibrational_entropy_J_per_K_mol_atoms": {"50 K": 1.0, "100 K": 2.8, "200 K": 6.9, "298 K": 11.2, "600 K": 22.9, "1000 K": 34.0}, "isochoric_heat_capacity_J_per_K_mol_atoms": {"50 K": 1.7, "100 K": 3.8, "200 K": 8.6, "298 K": 12.9, "600 K": 20.1, "1000 K": 22.9}, "isochoric_specific_heat_at_298_K_J_per_g_K": 0.429, "mean_on_site_force_constant_N_per_m": {"Pb": 101, "B": 492, "O": 409}, "rms_displacement_along_one_axis_at_298_K_Å": {"Pb": 0.085, "B": 0.059, "O": 0.063}, "rms_displacement_along_one_axis_at_0_K_Å": {"Pb": 0.034, "B": 0.048, "O": 0.049}, "rms_displacement_by_axis_at_298_K_Å": {"Pb": {"a": 0.077, "b": 0.095, "c": 0.08}, "B": {"a": 0.059, "b": 0.059, "c": 0.059}, "O": {"a": 0.062, "b": 0.065, "c": 0.063}}}, "measured": ["Measured: heat capacity 41.4 cal/(mol K) (289 to 371 K).", "Measured: heat capacity 168 J/(mol K) (298 K).", "Measured: standard entropy 167 J/(mol K) (298 K)."], "structure": {"cell": {"a": 10.858, "b": 4.46, "c": 4.249}, "sites": [["Pb", "2a", 0, 0.1962, 0], ["B", "4b", 0.1221, 0.6741, 0.4926], ["B", "4b", 0.2485, 0.8233, 0.9653], ["O", "2a", 0, 0.7641, 0.3852], ["O", "4b", 0.1367, 0.7304, 0.8245], ["O", "4b", 0.1446, 0.3609, 0.419], ["O", "4b", 0.2194, 0.872, 0.3197]], "relaxed_in": "r²SCAN", "starting_structure": "a measured one from the Crystallography Open Database"}, "ground_state": {"method": "r²SCAN", "program": "dft", "energy_above_hull_meV_per_atom": 0, "magnetic_order": "none"}, "notes_on_the_results": {"notes": ["The zone's boundary is listed only where a wave doubles the cell. The softest mode there has 95% of its kinetic energy on Pb, and moves the atoms mostly along b. Pb moves furthest.", "The spectrum has no gap wider than 6 cm⁻¹."]}, "run_times": {"this_property": ["r²SCAN single point (24 atoms, 64 k-points): 16 s on 4 vCPUs (AMD EPYC).", "r²SCAN single point, 171 runs: from 7 s (24 atoms, 64 k-points) to 25 s (48 atoms, 32 k-points) on 16 vCPUs, summing to 39 min.", "r²SCAN DFPT permittivity and Born charges with their ground state (24 atoms, 60 k-points, further k-points of its own for the field's response): 13 s on 16 vCPUs (AMD EPYC).", "phonopy, phonon spectrum and thermal properties from given force constants (24 atoms): 6 s on 4 vCPUs (AMD EPYC).", "phonopy, phonon density of states from given force constants (24 atoms): 4 s on 4 vCPUs (AMD EPYC).", "phonopy, phonon dispersion from given force constants (24 atoms): 2 s on 4 vCPUs (AMD EPYC).", "Together these used 10 vCPU-hours."]}}